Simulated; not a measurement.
{"formula": "SrCo2Ga2B", "space_group": "P4/mmm", "property": "Bader charges", "method": {"name": "r²SCAN, with Bader's analysis of the density", "program": "our DFT code", "known_error": "In our tests on over 100 crystals, our DFT code's and VASP's mean charges of an element differed by 0.01 e in the median, and by about 0.3 e at most, in perchlorates, where our DFT code's match a calculation with all the electrons."}, "notes": ["A Bader charge is not an oxidation state: in a salt it's usually smaller, and in an alloy it also counts how the atoms share the space.", "Our own script averages the atoms' charges, and gives any maximum of the density on a bond between two like atoms of a non-metal or metalloid to those atoms.", "Electrons between the atoms, as in an electride, count as an atom's unless the density has a maximum there.", "The remaining notes are on the crystal's structure and ground state.", "r²SCAN puts the magnetic metals Cr, Fe and Co too low in energy beside many of their compounds, so one that has been made can seem unstable, most of all where that element is among its competing phases.", "r²SCAN can give a metal moments that are too large, or that the real one lacks, and can choose the wrong order."], "structure": {"cell": {"a": 3.964, "c": 5.797}, "sites": [["Sr", "1a", 0, 0, 0], ["Co", "2e", 0, 0.5, 0.5], ["Ga", "2h", 0.5, 0.5, 0.2531], ["B", "1b", 0, 0, 0.5]], "relaxed_in": "r²SCAN", "starting_structure": "a calculated one from the Alexandria database"}, "values": {"mean_charges_e": {"Sr": 1.31, "Co": -0.24, "Ga": -0.18, "B": -0.47}, "mean_basin_volumes_Å3": {"Sr": 17.5, "Co": 13.1, "Ga": 18.5, "B": 10.3}}, "ground_state": {"method": "r²SCAN", "program": "our DFT code", "energy_above_hull_meV_per_atom": 116, "magnetic_order": "antiferromagnetic"}, "run_times": {"this_property": ["Our DFT code, r²SCAN single point with Bader charges (12 atoms, 600 k-points, spin-polarised): 23 s on 16 vCPUs (AMD EPYC)."]}}